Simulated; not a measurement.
{"formula": "C6H6AsBrO3", "space_group": "P2_1/c", "property": "effective masses", "method": {"name": "r²SCAN+rVV10 without spin–orbit coupling or phonons, as the bare bands' conductivity masses, averaged over each edge's carriers at 300 K", "program": "The DFT code and BoltzTraP2 26.3.1"}, "notes": ["A carrier's mass is the harmonic mean over directions.", "The distance to the next band is the least at one k-point, among the states within 0.1 eV of the edge.", "Coordinates of k are in the reciprocal axes of the conventional cell.", "The remaining notes are on the crystal's structure and ground state.", "In a crystal of molecules, the gap in r²SCAN+rVV10 was typically 35 to 45% narrower than by G₀W₀ in our tests."], "structure": {"cell": {"a": 9.295, "b": 9.06, "c": 10.074, "beta": 116.05}, "sites": [["C", "4e", 0.0243, 0.1757, 0.4288], ["C", "4e", 0.0328, 0.0846, 0.3217], ["C", "4e", 0.1531, 0.1784, 0.5682], ["C", "4e", 0.164, -0.005, 0.3493], ["C", "4e", 0.2849, 0.0884, 0.5971], ["C", "4e", 0.2913, 0.5041, 0.9893], ["H", "4e", 0.081, 0.7419, 0.0944], ["H", "4e", 0.1502, 0.2491, 0.6536], ["H", "4e", 0.1689, 0.5743, 0.7641], ["H", "4e", 0.3932, 0.5759, 0.0127], ["H", "4e", 0.4241, 0.7145, 0.2723], ["H", "4e", 0.4282, 0.1425, 0.9904], ["As", "4e", 0.4639, 0.093, 0.7854], ["O", "4e", 0.381, 0.6862, 0.7282], ["O", "4e", 0.4135, 0.1996, 0.8997], ["O", "4e", 0.4662, 0.0726, 0.1478], ["Br", "4e", 0.1411, 0.5797, 0.3702]], "relaxed_in": "r²SCAN+rVV10", "starting_structure": "a measured one from the Crystallography Open Database"}, "values": {"electron_mass_mₑ": 9.4, "electron_masses_by_direction_mₑ": {"at 9° from the normal to the bc plane": 8.2, "at 9° from c": 9.8, "along b": 11}, "electron_density_of_states_mass_mₑ": 9.1, "effective_density_of_conduction_states_at_300_K_per_cm3": 6.9e+20, "conduction_bottom_at": "near k = (0.5, 0.3, 0)", "distance_to_the_next_conduction_band_eV": 0.0, "hole_mass_mₑ": 5.2, "hole_masses_by_direction_mₑ": {"at 3° from [101]": 2.2, "along b": 9.9, "at 8° from [10−1]": 49}, "hole_density_of_states_mass_mₑ": 7.5, "effective_density_of_valence_states_at_300_K_per_cm3": 5.2e+20, "valence_top_at": "zone-boundary point k = (0.5, 0, 0)", "distance_to_the_next_valence_band_eV": 0.0}, "ground_state": {"method": "r²SCAN+rVV10", "program": "dft", "energy_above_hull_meV_per_atom": 245, "magnetic_order": "none"}, "notes_on_the_results": {"notes": ["The conduction band comes within 0.02 eV of its bottom at the zone-boundary point k = (0.5, 0, 0) too."], "on_the_method": {"known_error": "We have no test on crystals of molecules or on bands as narrow as its electrons' and holes', whose masses depend strongly on the functional, and whose real carriers often hop as small polarons."}}, "run_times": {"this_property": ["r²SCAN+rVV10 single point with band energies, 6 runs (68 atoms, 16 k-points): from 11 s (bands at 1 k-point) to 4.5 min (bands at 320 k-points) on 16 vCPUs (Intel Xeon), summing to 11 min.", "BoltzTraP2, band interpolation and Boltzmann transport (68 atoms, 13 bands, 407 irreducible k-points): 5 s on 4 vCPUs (AMD EPYC).", "Together these used 3.0 vCPU-hours."]}}